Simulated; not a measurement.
{"formula": "Gd3TaO7", "space_group": "P-1", "property": "Bader charges", "method": {"name": "r²SCAN, with Bader's analysis of the density", "program": "our DFT code", "known_error": "In our tests on over 100 crystals, our DFT code's and VASP's mean charges of an element differed by 0.01 e in the median, and by about 0.3 e at most, in perchlorates, where our DFT code's match a calculation with all the electrons."}, "notes": ["Sites are numbered by element in the order of the structure's list, and are given only where an element's atoms differ by 0.05 e or more.", "A Bader charge is not an oxidation state: in a salt it's usually smaller, and in an alloy it also counts how the atoms share the space.", "Our own script averages the atoms' charges, and gives any maximum of the density on a bond between two like atoms of a non-metal or metalloid to those atoms.", "The values leave out spin–orbit coupling.", "The remaining notes are on the crystal's structure and ground state.", "In a wide-gap oxide of Ti, V, Nb, Ta, Mo or W, the gap in r²SCAN is typically 0 to 15% below the measured edge of absorption, by our tests.", "r²SCAN can choose the wrong magnetic order, or give one to a crystal that really has none."], "caution": "The crystal's structure or ground state is in some doubt; see the notes after the results.", "structure": {"cell": {"a": 6.418, "b": 6.523, "c": 7.62, "alpha": 73.16, "beta": 89.85, "gamma": 82.59}, "sites": [["Gd", "2i", 0.2613, 0.465, 0.383], ["Gd", "2i", 0.2613, 0.4596, 0.8894], ["Gd", "2i", 0.4546, 0.9929, 0.7503], ["Ta", "1a", 0, 0, 0], ["Ta", "1b", 0, 0, 0.5], ["O", "2i", 0.0771, 0.6741, 0.1007], ["O", "2i", 0.0791, 0.6794, 0.5578], ["O", "2i", 0.0796, 0.9667, 0.759], ["O", "2i", 0.2879, 0.0685, 0.0159], ["O", "2i", 0.2886, 0.0693, 0.4504], ["O", "2i", 0.4424, 0.3494, 0.6643], ["O", "2i", 0.4575, 0.3625, 0.1588]], "relaxed_in": "r²SCAN", "starting_structure": "a calculated one from the Alexandria database"}, "values": {"mean_charges_e": {"Gd": 2.17, "Ta": 3.04, "O": -1.36}, "charges_of_unlike_sites_e": {"O1": -1.38, "O2": -1.37, "O3": -1.33, "O4": -1.35, "O5": -1.35, "O6": -1.39, "O7": -1.37}, "mean_basin_volumes_Å3": {"Gd": 14.6, "Ta": 9.0, "O": 14.1}}, "ground_state": {"method": "r²SCAN", "program": "our DFT code", "energy_above_hull_meV_per_atom": 0, "magnetic_order": "ferrimagnetic", "kind_of_order_is_decided_in_this_method": false}, "notes_on_the_results": {"notes": ["The remaining notes are on the crystal's structure and ground state.", "The magnetic order is undecided, since the lowest states are too close to rank with confidence. Its opposed Gd moments are equal, as in an antiferromagnet, and it counts as ferrimagnetic only because no symmetry relates their sites.", "The gap depends on the order: in r²SCAN and on the same k-points, another state, with a net moment of 7.0 μB per formula unit, has a gap that is 0.06 eV narrower."]}, "run_times": {"this_property": ["Our DFT code, r²SCAN single point with Bader charges (22 atoms, 144 k-points, spin-polarised): 96 s on 16 vCPUs (AMD EPYC)."]}}